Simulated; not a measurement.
{"formula": "YZn", "space_group": "Pnma", "property": "magnetic ground state among collinear orders", "method": {"name": "r²SCAN", "program": "dft", "known_error": "On metals with no moment on V to Ni or in an f shell in our tests, it told rightly whether a magnet has a net moment or is an antiferromagnet in 4 of 7, gave moments to 7 of 18 that have no magnetic order, and made weak magnets' moments several times too large. Its competing phases and elements may have used any of our builds. Put on one zero, their energies agreed within 0.13 meV per atom in nine of ten, but about one magnetic run in fifty ended in another state."}, "notes": ["The moments are spins alone, and a site's is that within a sphere whose radius is about 0.4 of its atom's shortest bond.", "The polarisation is averaged over about 0.1 eV."], "caution": "Some of these results are doubtful; see the notes after them.", "structure": {"cell": {"a": 6.931, "b": 4.501, "c": 5.993}, "sites": [["Y", "4c", 0.1696, 0.25, 0.1331], ["Zn", "4c", 0.0412, 0.25, 0.6292]], "relaxed_in": "r²SCAN", "starting_structure": "a calculated one from the Open Quantum Materials Database"}, "values": {"magnetic_order": "ferromagnetic", "kind_of_order_is_decided_in_this_method": true, "net_moment_μB_per_formula_unit": 0.38, "magnetisation_T": 0.096, "site_moments_μB": {"Y": 0.14}, "spin_polarisation_at_fermi_level_percent": 6, "list_of_orders": [{"order": "parallel spins", "energy_meV_per_magnetic_atom": 0}, {"order": "no moments", "energy_meV_per_magnetic_atom": 17.8}]}, "ground_state": {"method": "r²SCAN", "program": "dft", "energy_above_hull_meV_per_atom": 26}, "notes_on_the_results": {"notes": ["By their coarse meshes of k-points, the list's energies can be several meV off.", "The crystal lies 26 meV per atom above another structure of this formula, a measured one (COD 1541248) in space group Pm-3m.", "DFT often gives a metal weak moments that the real one lacks, so this one's may not be real.", "This is the lowest state found from seven collinear starts. The list's distances and energies, per Y, are from rougher runs with fewer k-points, on the structure relaxed from parallel spins. With the two compared states relaxed and with the full k-points, the best other state lies 15.2 meV per Y higher."]}}